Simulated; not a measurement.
{"formula": "Ta2O3(SeO4)2", "space_group": "R-3m", "property": "orbital make-up of the electronic states", "method": {"name": "r²SCAN+rVV10, with Löwdin's projections of the states", "program": "our DFT code", "known_error": "In our tests on 61 crystals, our DFT code and VASP agreed within 0.05 eV on a centre and 1 point on a share nine times in ten, but another choice of orbitals often changes a share by 10 to 60% of itself, and typically moves a centre by 0.1 eV, or by 0.3 for an early metal's d and 0.7 for a metal's p."}, "notes": ["Our DFT code projects the states on free atoms' orbitals, made orthogonal by Löwdin's method, and our own script averages over energy, so counts and shares are approximate.", "A shell's centre is the mean energy of the middle 80% of its filled states, over all its element's atoms, and its marks are the means around their 10% and 90% points. Its count includes its share of the bonds, so a formally empty shell has one too.", "What a shell has below the lowest energy that is counted, as in the 2s bands of N, O and F, is left out, so its count can be short.", "Energies are from the valence-band top, and states are counted down to −12 eV. A shell may have gaps between its marks, so its centre is a mean and needn't be a level. Weight in a distant band can pull a mark far out, and the centre too.", "The shares of the highest filled and the lowest empty state are means over any states that are degenerate with them. Those within 0.3 eV can differ, since a flatter band nearby can outweigh that state.", "The rest of the states lies in shells that aren't named, such as most elements' outer s, or in no orbital, as between the atoms. Most metals' empty p shells aren't projected on, so their neighbours' counts and shares take in part of that weight.", "These states are calculated without spin–orbit coupling, which would split Se 4p and Ta 5d.", "The remaining notes are on the crystal's structure and ground state.", "In a wide-gap oxide of Ti, V, Nb, Ta, Mo or W, the gap in r²SCAN+rVV10 is typically 0 to 15% below the measured edge of absorption, by our tests."], "structure": {"cell": {"a": 5.44, "c": 24.887}, "sites": [["Ta", "6c", 0, 0, 0.1246], ["Se", "6c", 0, 0, 0.3822], ["O", "6c", 0, 0, 0.3184], ["O", "9d", 0.5, 0, 0.5], ["O", "18h", 0.1619, 0.8381, 0.5923]], "relaxed_in": "r²SCAN+rVV10", "starting_structure": "a calculated one, made by putting other elements into a structure from the Materials Project or the Crystallography Open Database and relaxing it with the learned potential PET-OMat"}, "values": {"filled_shells": {"Ta 5d": {"electrons_per_atom": 2.3, "centre_eV": -3.88, "lower_mark_eV": -7.2, "upper_mark_eV": -1.9}, "Se 4p": {"electrons_per_atom": 1.4, "centre_eV": -5.69, "lower_mark_eV": -7.0, "upper_mark_eV": -2.3}, "O 2p": {"electrons_per_atom": 4.9, "centre_eV": -2.37, "lower_mark_eV": -6.2, "upper_mark_eV": -0.4}}, "shares_within_0.3_eV_of_the_valence_band_top_percent": {"O 2p": 99, "the rest": 1}, "shares_within_0.3_eV_of_the_conduction_band_bottom_percent": {"Ta 5d": 79, "O 2p": 9, "Se 4p": 4, "the rest": 8}, "shares_of_the_highest_filled_state_percent": {"O 2p": 99, "the rest": 1}, "shares_of_the_lowest_empty_state_percent": {"Ta 5d": 77, "O 2p": 7, "Se 4p": 6, "the rest": 10}}, "ground_state": {"method": "r²SCAN+rVV10", "program": "our DFT code", "energy_above_hull_meV_per_atom": 37, "magnetic_order": "none"}, "run_times": {"this_property": ["Our DFT code, r²SCAN+rVV10 single point with density of states (15 atoms, 6×6×6 k-mesh, 12×12×12 k-mesh for the density of states): 22 s on 16 vCPUs (AMD EPYC)."]}}